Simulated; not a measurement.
{"material": "amorphous Be₂Pr₂O₅ on GaN", "family": "amorphous insulators on GaN and silicon carbide", "design": {"channel": "GaN", "host": "Pr", "guest": "Be", "share": 0.5, "nitrogen": 0}, "what": "one periodic stack of amorphous Be₂Pr₂O₅ and GaN(0001), with two interfaces", "formula": "Be26Ga120Pr26H18N120O74", "method": "Quenched from the melt with the learned potential PET-MAD, and partly relaxed in r²SCAN (our DFT code) with the channel's inner planes held. The barriers use this stack's line-up, HSE06 edges for the channel, and dielectric-dependent PBE0 edges for the vibrating glass. The channel is two mirrored halves, whose backs are capped with hydrogen and face each other across a gap.", "check_against_measurements": {"summary": "Barriers for holes were compared with 18 photoemission values from three groups, mostly of simple oxides on GaN. A change of insulator within one group's values was 0.63 eV off, against 1.03 eV for predicting no change, but among the metal oxides alone it was hardly better than predicting no change. Barriers for electrons failed the same check (1.6 eV off, no better than no change), and oxynitrides, the interface's own dipole and the other properties are unchecked.", "properties": {"barrier for holes": {"bar": "missed, with an error in a change of 0.63 eV, where 0.5 was allowed and predicting no change gives 1.03", "least_change_taken_as_resolved": "0.65 eV"}}, "failed": {"barrier for electrons": "an error in a change of 1.63 eV, against a bar of 0.50 and 1.60 for predicting no change"}}, "known_limit": "Against 12 measured cases on GaN and SiC, ten of this method's conduction edges were within about 0.8 eV, as often high as low. MgO's was about 3 eV too low, and that of an oxide of Al and Ti 1.5 eV too high. So a change in the barrier for electrons between insulators was no better than predicting none. Where our DFT code holds a lanthanide's 4f shell in the core, it uses pslibrary's PAW files with an added f projector. That projector was set by agreement with VASP, so a repeat in VASP isn't wholly independent.", "caveats": ["The learned potential treated Pr as La. DFT has Pr with its 4f shell in the core, so the edges leave out any 4f levels.", "By our own rule, a cell is partly crystallised if its cations' strongest Bragg peak is over half a perfect crystal's. Glassy ones have 0.15 to 0.4 of it, and some lie between.", "The hybrid's gaps of these glasses can miss those of real films by about 2 eV either way. Silica's is 9.9 eV against a measured 8.9 (Afanas'ev and Stesmans, 2000), and MgO's barriers on GaN are 2.3 eV for holes and 0.1 for electrons, against a measured 1.2 and 2.8 (Supardan and colleagues, 2019)."], "quench_ps": 13.8, "partly_crystallised": false, "strongest_bragg_peak_of_the_cations": 0.13, "barriers_ev": {"electrons": 1.908, "holes": 0.867}, "r2scan_gap_at_one_k_point_ev": 2.307, "largest_force_left_ev_angstrom": 0.042, "structure_from_learned_potential": {"lattice_angstrom": [[9.567, 5.524, 0.0], [-9.567, 5.524, 0.0], [0.0, 0.0, 46.128]], "sites_fractional": [["Ga", 0.0024, 0.5004, 0.6069], ["Ga", 0.1665, 0.8346, 0.6088], ["Ga", 0.0042, 0.008, 0.6059], ["Ga", 0.1805, 0.3395, 0.608], ["Ga", 0.3327, 0.6707, 0.6109], ["Ga", 0.3375, 0.1689, 0.6004], ["Ga", 0.5037, 0.5048, 0.6107], ["Ga", 0.6698, 0.8327, 0.6085], ["Ga", 0.5046, 0.002, 0.6118], ["Ga", 0.669, 0.3301, 0.6071], ["Ga", 0.8335, 0.6645, 0.6063], ["Ga", 0.8315, 0.1652, 0.609], ["N", 0.1689, 0.6702, 0.594], ["N", 0.3356, 0.9994, 0.5956], ["N", 0.1725, 0.1713, 0.5924], ["N", 0.3402, 0.508, 0.595], ["N", 0.5015, 0.8354, 0.5961], ["N", 0.5033, 0.3377, 0.5944], ["N", 0.6678, 0.6647, 0.5941], ["N", 0.8341, 0.0014, 0.594], ["N", 0.6663, 0.1634, 0.5936], ["N", 0.834, 0.4978, 0.5933], ["N", 0.001, 0.837, 0.5944], ["N", 0.0057, 0.3322, 0.5962], ["Ga", 0.1677, 0.6671, 0.5521], ["Ga", 0.3341, 0.9976, 0.5517], ["Ga", 0.166, 0.1674, 0.5502], ["Ga", 0.3349, 0.5021, 0.5526], ["Ga", 0.4999, 0.8335, 0.5532], ["Ga", 0.5025, 0.3365, 0.5513], ["Ga", 0.6664, 0.6664, 0.552], ["Ga", 0.8323, 0.0, 0.5519], ["Ga", 0.6663, 0.1653, 0.552], ["Ga", 0.8336, 0.4997, 0.5514], ["Ga", 0.0002, 0.8336, 0.5518], ["Ga", 0.0002, 0.3326, 0.5525], ["N", 0.0, 0.5, 0.5381], ["N", 0.1667, 0.8333, 0.5381], ["N", 0.0, 0.0, 0.5381], ["N", 0.1667, 0.3333, 0.5381], ["N", 0.3333, 0.6667, 0.5381], ["N", 0.3333, 0.1667, 0.5381], ["N", 0.5, 0.5, 0.5381], ["N", 0.6667, 0.8333, 0.5381], ["N", 0.5, 0.0, 0.5381], ["N", 0.6667, 0.3333, 0.5381], ["N", 0.8333, 0.6667, 0.5381], ["N", 0.8333, 0.1667, 0.5381], ["Ga", 0.0, 0.5, 0.4956], ["Ga", 0.1667, 0.8333, 0.4956], ["Ga", 0.0, 0.0, 0.4956], ["Ga", 0.1667, 0.3333, 0.4956], ["Ga", 0.3333, 0.6667, 0.4956], ["Ga", 0.3333, 0.1667, 0.4956], ["Ga", 0.5, 0.5, 0.4956], ["Ga", 0.6667, 0.8333, 0.4956], ["Ga", 0.5, 0.0, 0.4956], ["Ga", 0.6667, 0.3333, 0.4956], ["Ga", 0.8333, 0.6667, 0.4956], ["Ga", 0.8333, 0.1667, 0.4956], ["N", 0.1667, 0.6667, 0.4818], ["N", 0.3333, 1.0, 0.4818], ["N", 0.1667, 0.1667, 0.4818], ["N", 0.3333, 0.5, 0.4818], ["N", 0.5, 0.8333, 0.4818], ["N", 0.5, 0.3333, 0.4818], ["N", 0.6667, 0.6667, 0.4818], ["N", 0.8333, 1.0, 0.4818], ["N", 0.6667, 0.1667, 0.4818], ["N", 0.8333, 0.5, 0.4818], ["N", 0.0, 0.8333, 0.4818], ["N", 1.0, 0.3333, 0.4818], ["Ga", 0.1667, 0.6667, 0.4393], ["Ga", 0.3333, 1.0, 0.4393], ["Ga", 0.1667, 0.1667, 0.4393], ["Ga", 0.3333, 0.5, 0.4393], ["Ga", 0.5, 0.8333, 0.4393], ["Ga", 0.5, 0.3333, 0.4393], ["Ga", 0.6667, 0.6667, 0.4393], ["Ga", 0.8333, 1.0, 0.4393], ["Ga", 0.6667, 0.1667, 0.4393], ["Ga", 0.8333, 0.5, 0.4393], ["Ga", 0.0, 0.8333, 0.4393], ["Ga", 1.0, 0.3333, 0.4393], ["N", 0.0, 0.5, 0.4255], ["N", 0.1667, 0.8333, 0.4255], ["N", 0.0, 0.0, 0.4255], ["N", 0.1667, 0.3333, 0.4255], ["N", 0.3333, 0.6667, 0.4255], ["N", 0.3333, 0.1667, 0.4255], ["N", 0.5, 0.5, 0.4255], ["N", 0.6667, 0.8333, 0.4255], ["N", 0.5, 0.0, 0.4255], ["N", 0.6667, 0.3333, 0.4255], ["N", 0.8333, 0.6667, 0.4255], ["N", 0.8333, 0.1667, 0.4255], ["Ga", 0.0, 0.5, 0.383], ["Ga", 0.1667, 0.8333, 0.383], ["Ga", 0.0, 0.0, 0.383], ["Ga", 0.1667, 0.3333, 0.383], ["Ga", 0.3333, 0.6667, 0.383], ["Ga", 0.3333, 0.1667, 0.383], ["Ga", 0.5, 0.5, 0.383], ["Ga", 0.6667, 0.8333, 0.383], ["Ga", 0.5, 0.0, 0.383], ["Ga", 0.6667, 0.3333, 0.383], ["Ga", 0.8333, 0.6667, 0.383], ["Ga", 0.8333, 0.1667, 0.383], ["N", 0.1667, 0.6667, 0.3692], ["N", 0.3333, 1.0, 0.3692], ["N", 0.1667, 0.1667, 0.3692], ["N", 0.3333, 0.5, 0.3692], ["N", 0.5, 0.8333, 0.3692], ["N", 0.5, 0.3333, 0.3692], ["N", 0.6667, 0.6667, 0.3692], ["N", 0.8333, 1.0, 0.3692], ["N", 0.6667, 0.1667, 0.3692], ["N", 0.8333, 0.5, 0.3692], ["N", 0.0, 0.8333, 0.3692], ["N", 1.0, 0.3333, 0.3692], ["H", 0.3333, 1.0, 0.3471], ["H", 0.1667, 0.1667, 0.3471], ["H", 0.3333, 0.5, 0.3471], ["H", 0.5, 0.8333, 0.3471], ["H", 0.6667, 0.6667, 0.3471], ["H", 0.6667, 0.1667, 0.3471], ["H", 0.8333, 0.5, 0.3471], ["H", 0.0, 0.8333, 0.3471], ["H", 1.0, 0.3333, 0.3471], ["Ga", 0.9949, 0.4965, 0.0], ["Ga", 0.1591, 0.8267, 1.0], ["Ga", 0.9888, 0.9921, 0.9966], ["Ga", 0.1572, 0.3274, 0.9998], ["Ga", 0.3287, 0.6693, 0.9988], ["Ga", 0.3247, 0.1622, 0.9996], ["Ga", 0.4969, 0.4978, 0.0068], ["Ga", 0.6576, 0.8299, 0.999], ["Ga", 0.501, 0.998, 0.004], ["Ga", 0.6655, 0.3278, 0.9996], ["Ga", 0.8274, 0.6554, 0.9982], ["Ga", 0.8307, 0.1642, 0.0022], ["N", 0.162, 0.6623, 0.0143], ["N", 0.3285, 0.9961, 0.0133], ["N", 0.1568, 0.1597, 0.0131], ["N", 0.3282, 0.4981, 0.0121], ["N", 0.4938, 0.8272, 0.0155], ["N", 0.4973, 0.3294, 0.013], ["N", 0.6651, 0.6652, 0.013], ["N", 0.8264, 0.9937, 0.0134], ["N", 0.6654, 0.1664, 0.0159], ["N", 0.8275, 0.4938, 0.0145], ["N", 0.9915, 0.8274, 0.0125], ["N", 0.9963, 0.3323, 0.0149], ["Ga", 0.1661, 0.6662, 0.0562], ["Ga", 0.332, 0.999, 0.0562], ["Ga", 0.1644, 0.1649, 0.0556], ["Ga", 0.3308, 0.5002, 0.0565], ["Ga", 0.4994, 0.832, 0.057], ["Ga", 0.5002, 0.331, 0.0568], ["Ga", 0.6691, 0.6688, 0.0565], ["Ga", 0.8332, 0.9991, 0.0559], ["Ga", 0.6674, 0.1674, 0.0574], ["Ga", 0.8331, 0.4995, 0.0563], ["Ga", 0.9989, 0.8331, 0.0553], ["Ga", 0.9995, 0.3338, 0.0567], ["N", 0.0, 0.5, 0.0702], ["N", 0.1667, 0.8333, 0.0702], ["N", 0.0, 0.0, 0.0702], ["N", 0.1667, 0.3333, 0.0702], ["N", 0.3333, 0.6667, 0.0702], ["N", 0.3333, 0.1667, 0.0702], ["N", 0.5, 0.5, 0.0702], ["N", 0.6667, 0.8333, 0.0702], ["N", 0.5, 0.0, 0.0702], ["N", 0.6667, 0.3333, 0.0702], ["N", 0.8333, 0.6667, 0.0702], ["N", 0.8333, 0.1667, 0.0702], ["Ga", 0.0, 0.5, 0.1126], ["Ga", 0.1667, 0.8333, 0.1126], ["Ga", 0.0, 0.0, 0.1126], ["Ga", 0.1667, 0.3333, 0.1126], ["Ga", 0.3333, 0.6667, 0.1126], ["Ga", 0.3333, 0.1667, 0.1126], ["Ga", 0.5, 0.5, 0.1126], ["Ga", 0.6667, 0.8333, 0.1126], ["Ga", 0.5, 0.0, 0.1126], ["Ga", 0.6667, 0.3333, 0.1126], ["Ga", 0.8333, 0.6667, 0.1126], ["Ga", 0.8333, 0.1667, 0.1126], ["N", 0.1667, 0.6667, 0.1265], ["N", 0.3333, 1.0, 0.1265], ["N", 0.1667, 0.1667, 0.1265], ["N", 0.3333, 0.5, 0.1265], ["N", 0.5, 0.8333, 0.1265], ["N", 0.5, 0.3333, 0.1265], ["N", 0.6667, 0.6667, 0.1265], ["N", 0.8333, 1.0, 0.1265], ["N", 0.6667, 0.1667, 0.1265], ["N", 0.8333, 0.5, 0.1265], ["N", 0.0, 0.8333, 0.1265], ["N", 1.0, 0.3333, 0.1265], ["Ga", 0.1667, 0.6667, 0.1689], ["Ga", 0.3333, 1.0, 0.1689], ["Ga", 0.1667, 0.1667, 0.1689], ["Ga", 0.3333, 0.5, 0.1689], ["Ga", 0.5, 0.8333, 0.1689], ["Ga", 0.5, 0.3333, 0.1689], ["Ga", 0.6667, 0.6667, 0.1689], ["Ga", 0.8333, 1.0, 0.1689], ["Ga", 0.6667, 0.1667, 0.1689], ["Ga", 0.8333, 0.5, 0.1689], ["Ga", 0.0, 0.8333, 0.1689], ["Ga", 1.0, 0.3333, 0.1689], ["N", 0.0, 0.5, 0.1828], ["N", 0.1667, 0.8333, 0.1828], ["N", 0.0, 0.0, 0.1828], ["N", 0.1667, 0.3333, 0.1828], ["N", 0.3333, 0.6667, 0.1828], ["N", 0.3333, 0.1667, 0.1828], ["N", 0.5, 0.5, 0.1828], ["N", 0.6667, 0.8333, 0.1828], ["N", 0.5, 0.0, 0.1828], ["N", 0.6667, 0.3333, 0.1828], ["N", 0.8333, 0.6667, 0.1828], ["N", 0.8333, 0.1667, 0.1828], ["Ga", 0.0, 0.5, 0.2252], ["Ga", 0.1667, 0.8333, 0.2252], ["Ga", 0.0, 0.0, 0.2252], ["Ga", 0.1667, 0.3333, 0.2252], ["Ga", 0.3333, 0.6667, 0.2252], ["Ga", 0.3333, 0.1667, 0.2252], ["Ga", 0.5, 0.5, 0.2252], ["Ga", 0.6667, 0.8333, 0.2252], ["Ga", 0.5, 0.0, 0.2252], ["Ga", 0.6667, 0.3333, 0.2252], ["Ga", 0.8333, 0.6667, 0.2252], ["Ga", 0.8333, 0.1667, 0.2252], ["N", 0.1667, 0.6667, 0.2391], ["N", 0.3333, 1.0, 0.2391], ["N", 0.1667, 0.1667, 0.2391], ["N", 0.3333, 0.5, 0.2391], ["N", 0.5, 0.8333, 0.2391], ["N", 0.5, 0.3333, 0.2391], ["N", 0.6667, 0.6667, 0.2391], ["N", 0.8333, 1.0, 0.2391], ["N", 0.6667, 0.1667, 0.2391], ["N", 0.8333, 0.5, 0.2391], ["N", 0.0, 0.8333, 0.2391], ["N", 1.0, 0.3333, 0.2391], ["H", 0.3333, 1.0, 0.2612], ["H", 0.1667, 0.1667, 0.2612], ["H", 0.3333, 0.5, 0.2612], ["H", 0.5, 0.8333, 0.2612], ["H", 0.6667, 0.6667, 0.2612], ["H", 0.6667, 0.1667, 0.2612], ["H", 0.8333, 0.5, 0.2612], ["H", 0.0, 0.8333, 0.2612], ["H", 1.0, 0.3333, 0.2612], ["Be", 0.4887, 0.8376, 0.9506], ["Be", 0.2407, 0.3402, 0.7815], ["O", 0.6982, 0.5637, 0.8501], ["O", 0.0229, 0.0552, 0.6447], ["O", 0.8724, 0.9462, 0.8856], ["O", 0.1576, 0.3232, 0.75], ["O", 0.3511, 0.2816, 0.7759], ["O", 0.1352, 0.6563, 0.9147], ["Pr", 0.3506, 0.6453, 0.8973], ["O", 0.7899, 0.4444, 0.9135], ["Be", 0.2343, 0.6042, 0.8405], ["Be", 0.6606, 0.2886, 0.9205], ["O", 0.5983, 0.7066, 0.8956], ["Pr", 0.6982, 0.8143, 0.8513], ["O", 0.1993, 0.7072, 0.7118], ["O", 0.8191, 0.2082, 0.7402], ["Pr", 0.4104, 0.8948, 0.8267], ["O", 0.9514, 0.719, 0.8723], ["O", 0.509, 0.4978, 0.6505], ["O", 0.5417, 0.0098, 0.9648], ["Pr", 0.1239, 0.4873, 0.6824], ["Be", 0.5531, 0.0122, 0.8915], ["O", 0.489, 0.8773, 0.916], ["O", 0.2119, 0.652, 0.8092], ["O", 0.2242, 0.9594, 0.8177], ["O", 0.22, 0.3304, 0.6476], ["O", 0.053, 0.7601, 0.7815], ["Pr", 0.04, 0.0976, 0.7289], ["O", 0.48, 0.2878, 0.856], ["O", 0.9825, 0.2218, 0.9147], ["O", 0.6581, 0.3037, 0.646], ["Be", 0.6929, 0.4436, 0.7587], ["O", 0.7739, 0.6, 0.7701], ["O", 0.5099, 0.9374, 0.7152], ["O", 0.8898, 0.988, 0.7643], ["O", 0.807, 0.6066, 0.9591], ["Pr", 0.303, 0.9333, 0.6905], ["Be", 0.7164, 0.1007, 0.8355], ["O", 0.7983, 0.1595, 0.6483], ["O", 0.0142, 0.2152, 0.6849], ["Pr", 0.5724, 0.0968, 0.7593], ["Pr", 0.9682, 0.1943, 0.8647], ["O", 0.7829, 0.6829, 0.7083], ["O", 0.2473, 0.7303, 0.8617], ["O", 0.351, 0.4183, 0.8948], ["O", 0.4089, 0.3038, 0.6918], ["Pr", 0.3167, 0.3634, 0.8425], ["O", 0.3265, 0.7085, 0.9593], ["O", 0.5076, 0.6905, 0.7351], ["Be", 0.0647, 0.6297, 0.7973], ["O", 0.5073, 0.0199, 0.6518], ["O", 0.7666, 0.9937, 0.6951], ["O", 0.3199, 0.1643, 0.9605], ["Be", 0.4702, 0.2601, 0.7167], ["O", 0.3387, 0.4995, 0.6925], ["Pr", 0.9648, 0.796, 0.9284], ["Pr", 0.6998, 0.7757, 0.7645], ["O", 0.1444, 0.4558, 0.8583], ["Pr", 0.9874, 0.5272, 0.8782], ["Be", 0.4675, 0.1914, 0.8808], ["Be", 0.1418, 0.6595, 0.9483], ["O", 0.6259, 0.9899, 0.8635], ["O", 0.6814, 0.19, 0.6949], ["Be", 0.8318, 0.4756, 0.9483], ["O", 0.1246, 0.2719, 0.8063], ["O", 0.3206, 0.6716, 0.6507], ["O", 0.3938, 0.1269, 0.7343], ["Be", 0.658, 0.0402, 0.7036], ["Pr", 0.6785, 0.3529, 0.825], ["O", 0.0823, 0.917, 0.7058], ["Pr", 0.0356, 0.0247, 0.8068], ["Pr", 0.684, 0.4644, 0.6798], ["O", 0.8311, 0.1717, 0.9617], ["O", 0.9932, 0.5143, 0.9601], ["Pr", 0.7608, 0.9693, 0.9237], ["O", 0.3445, 0.9065, 0.7748], ["O", 0.1462, 0.8066, 0.9599], ["Be", 0.1999, 0.9097, 0.784], ["Be", 0.8079, 0.295, 0.7146], ["O", 0.8631, 0.7797, 0.8173], ["Pr", 0.9775, 0.6753, 0.732], ["Be", 0.37, 0.4038, 0.6694], ["Be", 0.8955, 0.6806, 0.7959], ["O", 0.0074, 0.5318, 0.6464], ["O", 0.5295, 0.7818, 0.7962], ["Be", 0.3098, 0.1442, 0.7606], ["O", 0.6932, 0.3104, 0.9597], ["O", 0.4055, 0.626, 0.8416], ["Be", 0.6568, 0.1685, 0.6593], ["O", 0.8915, 0.4525, 0.707], ["O", 0.0451, 0.5366, 0.7671], ["Pr", 0.3609, 0.0042, 0.9344], ["O", 0.1347, 0.8173, 0.649], ["O", 0.3568, 0.5098, 0.7872], ["O", 0.8578, 0.6553, 0.6469], ["O", 0.8166, 0.2744, 0.8462], ["Be", 0.6824, 0.1567, 0.9519], ["O", 0.7057, 0.3335, 0.776], ["O", 0.1666, 0.9939, 0.9121], ["O", 0.9525, 0.964, 0.9569], ["Pr", 0.4092, 0.4531, 0.736], ["Be", 0.0926, 0.1979, 0.659], ["Pr", 0.5099, 0.7465, 0.6812], ["Be", 0.8566, 0.1221, 0.675], ["Pr", 0.8871, 0.8542, 0.6734], ["O", 0.6115, 0.1004, 0.8108], ["Be", 0.9796, 0.2634, 0.9464], ["O", 0.9197, 0.5787, 0.8198], ["O", 0.5972, 0.393, 0.7311], ["Pr", 0.5995, 0.4987, 0.8957], ["Pr", 0.2044, 0.2199, 0.9242], ["Pr", 0.3049, 0.6932, 0.7584], ["Pr", 0.1656, 0.9238, 0.8648], ["Be", 0.8593, 0.6649, 0.8422], ["O", 0.1472, 0.1379, 0.8564], ["O", 0.6135, 0.8125, 0.9604], ["O", 0.6596, 0.1425, 0.9166], ["O", 0.1256, 0.3175, 0.9608], ["Be", 0.4258, 0.6342, 0.8081], ["O", 0.1644, 0.0212, 0.7657], ["O", 0.8295, 0.047, 0.8268], ["O", 0.5074, 0.2584, 0.9114], ["Be", 0.0057, 0.6684, 0.6497], ["O", 0.6838, 0.8127, 0.6473], ["O", 0.4203, 0.0335, 0.8802], ["Pr", 0.9538, 0.3151, 0.7797]]}, "structure_after_r2scan": {"lattice_angstrom": [[9.567, 5.524, 0.0], [-9.567, 5.524, 0.0], [0.0, 0.0, 46.128]], "sites_fractional": [["Ga", 0.0043, 0.5012, 0.6073], ["Ga", 0.1679, 0.8358, 0.6095], ["Ga", 0.0066, 0.0114, 0.6071], ["Ga", 0.1838, 0.3426, 0.6083], ["Ga", 0.3362, 0.6739, 0.6117], ["Ga", 0.3396, 0.171, 0.6011], ["Ga", 0.5069, 0.5058, 0.6108], ["Ga", 0.6711, 0.8338, 0.6097], ["Ga", 0.5058, 0.0032, 0.6125], ["Ga", 0.6705, 0.3308, 0.6072], ["Ga", 0.8349, 0.6647, 0.6066], ["Ga", 0.8325, 0.1654, 0.609], ["N", 0.1711, 0.6719, 0.5943], ["N", 0.3367, 0.0008, 0.5959], ["N", 0.1743, 0.1733, 0.5927], ["N", 0.3434, 0.5108, 0.5952], ["N", 0.5042, 0.8376, 0.5963], ["N", 0.5052, 0.3385, 0.5941], ["N", 0.6705, 0.6672, 0.5943], ["N", 0.836, 0.0017, 0.5943], ["N", 0.6671, 0.1636, 0.5936], ["N", 0.8363, 0.4989, 0.5933], ["N", 0.0026, 0.8393, 0.5949], ["N", 0.0075, 0.3333, 0.5962], ["Ga", 0.1682, 0.6674, 0.5524], ["Ga", 0.3342, 0.9978, 0.5521], ["Ga", 0.1661, 0.1676, 0.5507], ["Ga", 0.3355, 0.5029, 0.5528], ["Ga", 0.5004, 0.8339, 0.5536], ["Ga", 0.5027, 0.3366, 0.5515], ["Ga", 0.6667, 0.6669, 0.5523], ["Ga", 0.8324, 0.9998, 0.5523], ["Ga", 0.6662, 0.1652, 0.5522], ["Ga", 0.8338, 0.4998, 0.5516], ["Ga", 0.0004, 0.8341, 0.5523], ["Ga", 0.0005, 0.3328, 0.5528], ["N", 0.0, 0.5, 0.5381], ["N", 0.1667, 0.8333, 0.5381], ["N", 0.0, 0.0, 0.5381], ["N", 0.1667, 0.3333, 0.5381], ["N", 0.3333, 0.6667, 0.5381], ["N", 0.3333, 0.1667, 0.5381], ["N", 0.5, 0.5, 0.5381], ["N", 0.6667, 0.8333, 0.5381], ["N", 0.5, 0.0, 0.5381], ["N", 0.6667, 0.3333, 0.5381], ["N", 0.8333, 0.6667, 0.5381], ["N", 0.8333, 0.1667, 0.5381], ["Ga", 0.0, 0.5, 0.4956], ["Ga", 0.1667, 0.8333, 0.4956], ["Ga", 0.0, 0.0, 0.4956], ["Ga", 0.1667, 0.3333, 0.4956], ["Ga", 0.3333, 0.6667, 0.4956], ["Ga", 0.3333, 0.1667, 0.4956], ["Ga", 0.5, 0.5, 0.4956], ["Ga", 0.6667, 0.8333, 0.4956], ["Ga", 0.5, 0.0, 0.4956], ["Ga", 0.6667, 0.3333, 0.4956], ["Ga", 0.8333, 0.6667, 0.4956], ["Ga", 0.8333, 0.1667, 0.4956], ["N", 0.1667, 0.6667, 0.4818], ["N", 0.3333, 1.0, 0.4818], ["N", 0.1667, 0.1667, 0.4818], ["N", 0.3333, 0.5, 0.4818], ["N", 0.5, 0.8333, 0.4818], ["N", 0.5, 0.3333, 0.4818], ["N", 0.6667, 0.6667, 0.4818], ["N", 0.8333, 1.0, 0.4818], ["N", 0.6667, 0.1667, 0.4818], ["N", 0.8333, 0.5, 0.4818], ["N", 0.0, 0.8333, 0.4818], ["N", 1.0, 0.3333, 0.4818], ["Ga", 0.1667, 0.6667, 0.4393], ["Ga", 0.3333, 1.0, 0.4393], ["Ga", 0.1667, 0.1667, 0.4393], ["Ga", 0.3333, 0.5, 0.4393], ["Ga", 0.5, 0.8333, 0.4393], ["Ga", 0.5, 0.3333, 0.4393], ["Ga", 0.6667, 0.6667, 0.4393], ["Ga", 0.8333, 1.0, 0.4393], ["Ga", 0.6667, 0.1667, 0.4393], ["Ga", 0.8333, 0.5, 0.4393], ["Ga", 0.0, 0.8333, 0.4393], ["Ga", 1.0, 0.3333, 0.4393], ["N", 0.0, 0.5, 0.4255], ["N", 0.1667, 0.8333, 0.4255], ["N", 0.0, 0.0, 0.4255], ["N", 0.1667, 0.3333, 0.4255], ["N", 0.3333, 0.6667, 0.4255], ["N", 0.3333, 0.1667, 0.4255], ["N", 0.5, 0.5, 0.4255], ["N", 0.6667, 0.8333, 0.4255], ["N", 0.5, 0.0, 0.4255], ["N", 0.6667, 0.3333, 0.4255], ["N", 0.8333, 0.6667, 0.4255], ["N", 0.8333, 0.1667, 0.4255], ["Ga", 0.0, 0.5, 0.383], ["Ga", 0.1667, 0.8333, 0.383], ["Ga", 0.0, 0.0, 0.383], ["Ga", 0.1667, 0.3333, 0.383], ["Ga", 0.3333, 0.6667, 0.383], ["Ga", 0.3333, 0.1667, 0.383], ["Ga", 0.5, 0.5, 0.383], ["Ga", 0.6667, 0.8333, 0.383], ["Ga", 0.5, 0.0, 0.383], ["Ga", 0.6667, 0.3333, 0.383], ["Ga", 0.8333, 0.6667, 0.383], ["Ga", 0.8333, 0.1667, 0.383], ["N", 0.1667, 0.6667, 0.3692], ["N", 0.3333, 1.0, 0.3692], ["N", 0.1667, 0.1667, 0.3692], ["N", 0.3333, 0.5, 0.3692], ["N", 0.5, 0.8333, 0.3692], ["N", 0.5, 0.3333, 0.3692], ["N", 0.6667, 0.6667, 0.3692], ["N", 0.8333, 1.0, 0.3692], ["N", 0.6667, 0.1667, 0.3692], ["N", 0.8333, 0.5, 0.3692], ["N", 0.0, 0.8333, 0.3692], ["N", 1.0, 0.3333, 0.3692], ["H", 0.3333, 1.0, 0.3471], ["H", 0.1667, 0.1667, 0.3471], ["H", 0.3333, 0.5, 0.3471], ["H", 0.5, 0.8333, 0.3471], ["H", 0.6667, 0.6667, 0.3471], ["H", 0.6667, 0.1667, 0.3471], ["H", 0.8333, 0.5, 0.3471], ["H", 0.0, 0.8333, 0.3471], ["H", 1.0, 0.3333, 0.3471], ["Ga", 0.9965, 0.4994, 0.9997], ["Ga", 0.1623, 0.83, 0.9995], ["Ga", 0.9869, 0.9904, 0.9959], ["Ga", 0.1569, 0.3269, 0.9995], ["Ga", 0.3297, 0.6701, 0.9982], ["Ga", 0.3253, 0.165, 0.9991], ["Ga", 0.4978, 0.4988, 0.0063], ["Ga", 0.6572, 0.8312, 0.9984], ["Ga", 0.5009, 0.9998, 0.0035], ["Ga", 0.6672, 0.3295, 0.9992], ["Ga", 0.8281, 0.6572, 0.9977], ["Ga", 0.8309, 0.1647, 0.0017], ["N", 0.1639, 0.6648, 0.0141], ["N", 0.3299, 0.9996, 0.0134], ["N", 0.156, 0.1592, 0.013], ["N", 0.3285, 0.4984, 0.012], ["N", 0.4938, 0.8288, 0.0153], ["N", 0.4988, 0.331, 0.0131], ["N", 0.6657, 0.6669, 0.0128], ["N", 0.8266, 0.9946, 0.0133], ["N", 0.6665, 0.1677, 0.0156], ["N", 0.8284, 0.4955, 0.0143], ["N", 0.9931, 0.8282, 0.0123], ["N", 0.9963, 0.3336, 0.0145], ["Ga", 0.1663, 0.6666, 0.0559], ["Ga", 0.3321, 0.9994, 0.0559], ["Ga", 0.1641, 0.1646, 0.0553], ["Ga", 0.3307, 0.5002, 0.0562], ["Ga", 0.4993, 0.8322, 0.0566], ["Ga", 0.5004, 0.3312, 0.0564], ["Ga", 0.6692, 0.6691, 0.0561], ["Ga", 0.8331, 0.9991, 0.0556], ["Ga", 0.6674, 0.1675, 0.057], ["Ga", 0.8331, 0.4997, 0.056], ["Ga", 0.9991, 0.8331, 0.055], ["Ga", 0.9993, 0.334, 0.0563], ["N", 0.0, 0.5, 0.0702], ["N", 0.1667, 0.8333, 0.0702], ["N", 0.0, 0.0, 0.0702], ["N", 0.1667, 0.3333, 0.0702], ["N", 0.3333, 0.6667, 0.0702], ["N", 0.3333, 0.1667, 0.0702], ["N", 0.5, 0.5, 0.0702], ["N", 0.6667, 0.8333, 0.0702], ["N", 0.5, 0.0, 0.0702], ["N", 0.6667, 0.3333, 0.0702], ["N", 0.8333, 0.6667, 0.0702], ["N", 0.8333, 0.1667, 0.0702], ["Ga", 0.0, 0.5, 0.1126], ["Ga", 0.1667, 0.8333, 0.1126], ["Ga", 0.0, 0.0, 0.1126], ["Ga", 0.1667, 0.3333, 0.1126], ["Ga", 0.3333, 0.6667, 0.1126], ["Ga", 0.3333, 0.1667, 0.1126], ["Ga", 0.5, 0.5, 0.1126], ["Ga", 0.6667, 0.8333, 0.1126], ["Ga", 0.5, 0.0, 0.1126], ["Ga", 0.6667, 0.3333, 0.1126], ["Ga", 0.8333, 0.6667, 0.1126], ["Ga", 0.8333, 0.1667, 0.1126], ["N", 0.1667, 0.6667, 0.1265], ["N", 0.3333, 1.0, 0.1265], ["N", 0.1667, 0.1667, 0.1265], ["N", 0.3333, 0.5, 0.1265], ["N", 0.5, 0.8333, 0.1265], ["N", 0.5, 0.3333, 0.1265], ["N", 0.6667, 0.6667, 0.1265], ["N", 0.8333, 1.0, 0.1265], ["N", 0.6667, 0.1667, 0.1265], ["N", 0.8333, 0.5, 0.1265], ["N", 0.0, 0.8333, 0.1265], ["N", 1.0, 0.3333, 0.1265], ["Ga", 0.1667, 0.6667, 0.1689], ["Ga", 0.3333, 1.0, 0.1689], ["Ga", 0.1667, 0.1667, 0.1689], ["Ga", 0.3333, 0.5, 0.1689], ["Ga", 0.5, 0.8333, 0.1689], ["Ga", 0.5, 0.3333, 0.1689], ["Ga", 0.6667, 0.6667, 0.1689], ["Ga", 0.8333, 1.0, 0.1689], ["Ga", 0.6667, 0.1667, 0.1689], ["Ga", 0.8333, 0.5, 0.1689], ["Ga", 0.0, 0.8333, 0.1689], ["Ga", 1.0, 0.3333, 0.1689], ["N", 0.0, 0.5, 0.1828], ["N", 0.1667, 0.8333, 0.1828], ["N", 0.0, 0.0, 0.1828], ["N", 0.1667, 0.3333, 0.1828], ["N", 0.3333, 0.6667, 0.1828], ["N", 0.3333, 0.1667, 0.1828], ["N", 0.5, 0.5, 0.1828], ["N", 0.6667, 0.8333, 0.1828], ["N", 0.5, 0.0, 0.1828], ["N", 0.6667, 0.3333, 0.1828], ["N", 0.8333, 0.6667, 0.1828], ["N", 0.8333, 0.1667, 0.1828], ["Ga", 0.0, 0.5, 0.2252], ["Ga", 0.1667, 0.8333, 0.2252], ["Ga", 0.0, 0.0, 0.2252], ["Ga", 0.1667, 0.3333, 0.2252], ["Ga", 0.3333, 0.6667, 0.2252], ["Ga", 0.3333, 0.1667, 0.2252], ["Ga", 0.5, 0.5, 0.2252], ["Ga", 0.6667, 0.8333, 0.2252], ["Ga", 0.5, 0.0, 0.2252], ["Ga", 0.6667, 0.3333, 0.2252], ["Ga", 0.8333, 0.6667, 0.2252], ["Ga", 0.8333, 0.1667, 0.2252], ["N", 0.1667, 0.6667, 0.2391], ["N", 0.3333, 1.0, 0.2391], ["N", 0.1667, 0.1667, 0.2391], ["N", 0.3333, 0.5, 0.2391], ["N", 0.5, 0.8333, 0.2391], ["N", 0.5, 0.3333, 0.2391], ["N", 0.6667, 0.6667, 0.2391], ["N", 0.8333, 1.0, 0.2391], ["N", 0.6667, 0.1667, 0.2391], ["N", 0.8333, 0.5, 0.2391], ["N", 0.0, 0.8333, 0.2391], ["N", 1.0, 0.3333, 0.2391], ["H", 0.3333, 1.0, 0.2612], ["H", 0.1667, 0.1667, 0.2612], ["H", 0.3333, 0.5, 0.2612], ["H", 0.5, 0.8333, 0.2612], ["H", 0.6667, 0.6667, 0.2612], ["H", 0.6667, 0.1667, 0.2612], ["H", 0.8333, 0.5, 0.2612], ["H", 0.0, 0.8333, 0.2612], ["H", 1.0, 0.3333, 0.2612], ["Be", 0.4866, 0.8427, 0.95], ["Be", 0.2431, 0.3489, 0.7804], ["O", 0.7029, 0.5793, 0.8497], ["O", 0.0276, 0.0629, 0.646], ["O", 0.8775, 0.9578, 0.8831], ["O", 0.1621, 0.3345, 0.7485], ["O", 0.3467, 0.2839, 0.7742], ["O", 0.138, 0.6607, 0.9146], ["Pr", 0.3533, 0.6538, 0.8966], ["O", 0.7953, 0.4535, 0.9129], ["Be", 0.2394, 0.6155, 0.8409], ["Be", 0.6664, 0.2974, 0.9196], ["O", 0.6096, 0.7229, 0.8968], ["Pr", 0.7028, 0.825, 0.8507], ["O", 0.2169, 0.7208, 0.7121], ["O", 0.8087, 0.1941, 0.7374], ["Pr", 0.4135, 0.9058, 0.8265], ["O", 0.9542, 0.7303, 0.8737], ["O", 0.5207, 0.4953, 0.65], ["O", 0.5392, 0.0134, 0.9644], ["Pr", 0.1414, 0.5011, 0.6828], ["Be", 0.555, 0.0181, 0.8906], ["O", 0.4886, 0.8849, 0.9155], ["O", 0.2258, 0.6643, 0.809], ["O", 0.2299, 0.9713, 0.8172], ["O", 0.229, 0.3398, 0.6477], ["O", 0.0603, 0.764, 0.7821], ["Pr", 0.0385, 0.1025, 0.7277], ["O", 0.489, 0.3046, 0.8549], ["O", 0.9834, 0.2153, 0.9146], ["O", 0.6633, 0.3037, 0.6457], ["Be", 0.7066, 0.4532, 0.7591], ["O", 0.7826, 0.6091, 0.771], ["O", 0.5384, 0.9572, 0.7187], ["O", 0.8937, 0.0013, 0.7648], ["O", 0.81, 0.6116, 0.9586], ["Pr", 0.3062, 0.9436, 0.6917], ["Be", 0.7192, 0.111, 0.8354], ["O", 0.7975, 0.152, 0.6479], ["O", 0.0237, 0.2351, 0.6844], ["Pr", 0.5714, 0.1093, 0.76], ["Pr", 0.9713, 0.1997, 0.8643], ["O", 0.7975, 0.6813, 0.708], ["O", 0.2461, 0.7398, 0.8614], ["O", 0.358, 0.4306, 0.8949], ["O", 0.4201, 0.3165, 0.6925], ["Pr", 0.3216, 0.3766, 0.842], ["O", 0.3258, 0.7063, 0.9586], ["O", 0.5229, 0.7014, 0.736], ["Be", 0.0775, 0.6373, 0.7966], ["O", 0.5063, 0.0202, 0.6526], ["O", 0.7938, 0.0046, 0.6967], ["O", 0.3279, 0.1795, 0.9601], ["Be", 0.4753, 0.2675, 0.7175], ["O", 0.3582, 0.5174, 0.6922], ["Pr", 0.979, 0.7974, 0.9283], ["Pr", 0.7075, 0.7847, 0.7678], ["O", 0.1489, 0.4653, 0.8585], ["Pr", 0.9914, 0.537, 0.8767], ["Be", 0.4743, 0.2048, 0.8792], ["Be", 0.1529, 0.6673, 0.948], ["O", 0.6253, 0.9945, 0.8626], ["O", 0.6954, 0.2013, 0.6937], ["Be", 0.8368, 0.4825, 0.9479], ["O", 0.1273, 0.2842, 0.8051], ["O", 0.3295, 0.6821, 0.6513], ["O", 0.3932, 0.1297, 0.7333], ["Be", 0.6995, 0.0688, 0.711], ["Pr", 0.6911, 0.3668, 0.8248], ["O", 0.0883, 0.9277, 0.7053], ["Pr", 0.0441, 0.0386, 0.8061], ["Pr", 0.6897, 0.4636, 0.6806], ["O", 0.8296, 0.1679, 0.9612], ["O", 0.998, 0.5245, 0.9602], ["Pr", 0.7596, 0.9649, 0.9229], ["O", 0.35, 0.9159, 0.7748], ["O", 0.1612, 0.8188, 0.9594], ["Be", 0.2039, 0.9163, 0.7842], ["Be", 0.8162, 0.3037, 0.7136], ["O", 0.8731, 0.7932, 0.8176], ["Pr", 0.9887, 0.6838, 0.7329], ["Be", 0.3851, 0.4179, 0.6699], ["Be", 0.9058, 0.6899, 0.7969], ["O", 0.015, 0.5337, 0.6466], ["O", 0.5364, 0.792, 0.7977], ["Be", 0.3058, 0.1458, 0.7594], ["O", 0.6983, 0.3147, 0.9593], ["O", 0.4094, 0.6365, 0.8425], ["Be", 0.6613, 0.1689, 0.6597], ["O", 0.9048, 0.4619, 0.7085], ["O", 0.0586, 0.5443, 0.7674], ["Pr", 0.3739, 0.0259, 0.9325], ["O", 0.1357, 0.8198, 0.6497], ["O", 0.3665, 0.519, 0.7875], ["O", 0.8602, 0.6528, 0.6469], ["O", 0.8189, 0.2854, 0.8479], ["Be", 0.6843, 0.1594, 0.9512], ["O", 0.7288, 0.3469, 0.7757], ["O", 0.1726, 0.0054, 0.9118], ["O", 0.9446, 0.9551, 0.9566], ["Pr", 0.42, 0.4633, 0.7361], ["Be", 0.1012, 0.2093, 0.6595], ["Pr", 0.5206, 0.774, 0.6841], ["Be", 0.8678, 0.1283, 0.6744], ["Pr", 0.8902, 0.8505, 0.6731], ["O", 0.6152, 0.1153, 0.8111], ["Be", 0.9787, 0.253, 0.9462], ["O", 0.9264, 0.5892, 0.8217], ["O", 0.6033, 0.3955, 0.7324], ["Pr", 0.6062, 0.5112, 0.895], ["Pr", 0.2109, 0.2297, 0.9229], ["Pr", 0.319, 0.7049, 0.7591], ["Pr", 0.1675, 0.9334, 0.8647], ["Be", 0.8644, 0.6782, 0.8432], ["O", 0.1544, 0.1506, 0.8557], ["O", 0.6093, 0.8143, 0.9602], ["O", 0.6605, 0.1479, 0.9162], ["O", 0.1243, 0.3127, 0.9607], ["Be", 0.4286, 0.6438, 0.809], ["O", 0.1631, 0.0211, 0.7649], ["O", 0.8327, 0.0601, 0.826], ["O", 0.5134, 0.2688, 0.9103], ["Be", 0.0095, 0.6683, 0.6502], ["O", 0.6846, 0.8166, 0.6486], ["O", 0.424, 0.0449, 0.8789], ["Pr", 0.956, 0.3158, 0.7774]]}, "definitions": "The barrier for holes is the channel's valence edge less the insulator's, and that for electrons is the insulator's conduction edge less the channel's. By our own rule, the glass's valence edge passes over one filled level for every 20 anions, which in oxides usually puts it 0.2 to 0.7 eV under the highest, and with nitrogen can put it further. Its conduction edge passes over up to as many empty levels that are spread over fewer than ten atoms.", "run_times": ["r²SCAN and HSE06 on the channel's crystal in our DFT code (4 atoms): 11 s on 16 vCPUs (Intel Xeon).", "melt, quench and vibrations of the glass with PET-MAD, 6 runs (108 atoms): 1,600 to 2,698 s each on 4 vCPUs (AMD EPYC).", "r²SCAN relaxation of the glass in our DFT code, 6 runs (108 atoms): 219 to 462 s each on 16 vCPUs (Intel Xeon).", "levels of the glass in our DFT code, once with HSE06 and twice with dielectric-dependent PBE0, 6 runs (108 atoms): 269 to 442 s each on 16 vCPUs (Intel Xeon).", "melt and quench of the insulator on the channel with PET-MAD, 10 runs (294 atoms): 1,311 to 3,150 s each on 16 vCPUs (AMD EPYC).", "r²SCAN relaxation of the stack in our DFT code, 10 runs (384 atoms): 523 to 1,218 s each on 16 vCPUs (Intel Xeon)."]}